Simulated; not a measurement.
{"series": "added N (1/4 for each (1×1) cell), on bare bcc (110) faces of the class: metal", "what_changes": "the material, and with it the slab's cell and thickness", "about": "These values are gathered from the members' own records, and the series may have further members that aren't given here. A pair of members is compared in the methods that have both. The methods disagree on it if two put it in opposite orders, each by more than any stated margin, and it's otherwise too close to tell if one is within that margin. Signs are counted likewise. A percentage is null where the mean size is within the margin. Agreement between methods doesn't show that they're right.", "quantities": [{"quantity": "the mean energy of 1/2 N₂(g) → N(surface), in eV", "methods_and_checks": ["r²SCAN+rVV10, on the lowest structures that a search on learned potentials and DFT's relaxations found. A mean or a change counts from the starting surface. RPBE and rev-vdW-DF2 are single points on the r²SCAN+rVV10 structures and lattice, and of those only rev-vdW-DF2 has dispersion. The cell keeps the untreated lattice, so a modified layer can be strained. Energies have no zero-point, thermal or spin–orbit terms, and none is a barrier. Against measurements, r²SCAN+rVV10 overbound atoms on metals by a mean 12% of their bonds (28% for halogens), where RPBE erred by 5%, and its shifts of levels were off by 38%. Both missed our marks."], "members": [{"member": "bare Mo(110), at 3.6 per nm²", "note": "The added atoms lie on the surface, and break none of its back bonds.", "r²SCAN+rVV10": -2.06, "RPBE": -1.48, "rev-vdW-DF2": -1.88}, {"member": "bare Nb(110), at 3.3 per nm²", "note": "The added atoms lie on the surface, and break none of its back bonds. New bonds among the surface's own atoms: 1 Nb–Nb.", "r²SCAN+rVV10": -3.12, "RPBE": -2.25, "rev-vdW-DF2": -2.82}, {"member": "bare W(110), at 3.5 per nm²", "note": "The added atoms lie on the surface, and break none of its back bonds.", "r²SCAN+rVV10": -2.27, "RPBE": -1.66, "rev-vdW-DF2": -2.07}], "agreement": {"margin": 0.03, "all methods": {"on_each_member's_sign": {"agree": 3, "disagree": 0}, "on_each_pair's_order": {"agree": 3, "disagree": 0}}, "RPBE against r²SCAN+rVV10": {"on_each_member's_sign": {"agree": 3, "disagree": 0}, "on_each_pair's_order": {"agree": 3, "disagree": 0}, "mean_difference": 0.687, "mean_absolute_difference_as_percent_of_the_mean_size": 27.7, "mean_absolute_difference_in_changes_between_members_as_percent_of_their_mean_size": 27.4}, "rev-vdW-DF2 against r²SCAN+rVV10": {"on_each_member's_sign": {"agree": 3, "disagree": 0}, "on_each_pair's_order": {"agree": 3, "disagree": 0}, "mean_difference": 0.227, "mean_absolute_difference_as_percent_of_the_mean_size": 9.1, "mean_absolute_difference_in_changes_between_members_as_percent_of_their_mean_size": 11.3}}}, {"quantity": "the change of the work function, in eV", "methods_and_checks": ["r²SCAN+rVV10, on the lowest structures that a search on learned potentials and DFT's relaxations found. A mean or a change counts from the starting surface. RPBE and rev-vdW-DF2 are single points on the r²SCAN+rVV10 structures and lattice, and of those only rev-vdW-DF2 has dispersion. The cell keeps the untreated lattice, so a modified layer can be strained. Energies have no zero-point, thermal or spin–orbit terms, and none is a barrier. Against measurements, r²SCAN+rVV10 overbound atoms on metals by a mean 12% of their bonds (28% for halogens), where RPBE erred by 5%, and its shifts of levels were off by 38%. Both missed our marks."], "members": [{"member": "bare Mo(110), at 3.6 per nm²", "r²SCAN+rVV10": 0.37, "RPBE": 0.38, "rev-vdW-DF2": 0.4}, {"member": "bare Nb(110), at 3.3 per nm²", "r²SCAN+rVV10": -0.3, "RPBE": -0.28, "rev-vdW-DF2": -0.24}, {"member": "bare W(110), at 3.5 per nm²", "r²SCAN+rVV10": 0.19, "RPBE": 0.2, "rev-vdW-DF2": 0.23}], "agreement": {"margin": 0.03, "all methods": {"on_each_member's_sign": {"agree": 3, "disagree": 0}, "on_each_pair's_order": {"agree": 3, "disagree": 0}}, "RPBE against r²SCAN+rVV10": {"on_each_member's_sign": {"agree": 3, "disagree": 0}, "on_each_pair's_order": {"agree": 3, "disagree": 0}, "mean_difference": 0.0133, "mean_absolute_difference_as_percent_of_the_mean_size": 4.7, "mean_absolute_difference_in_changes_between_members_as_percent_of_their_mean_size": 1.5}, "rev-vdW-DF2 against r²SCAN+rVV10": {"on_each_member's_sign": {"agree": 3, "disagree": 0}, "on_each_pair's_order": {"agree": 3, "disagree": 0}, "mean_difference": 0.0433, "mean_absolute_difference_as_percent_of_the_mean_size": 15.1, "mean_absolute_difference_in_changes_between_members_as_percent_of_their_mean_size": 4.5}}}]}